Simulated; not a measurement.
{"formula": "La2MgRu2", "space_group": "C2/c", "property": "electric field gradients and quadrupole couplings", "method": {"name": "r²SCAN", "program": "dft", "known_error": "In our tests on 74 crystals, 83 quadrupole couplings of various elements lay typically 10% from the measured ones, and within 25% four times in five, though small ones can be far off."}, "notes": ["The gradients are for atoms at rest. Vzz is the tensor's principal value of largest size. A coupling is the size of eQVzz/h, for the isotope's tabulated quadrupole moment Q (Stone, IAEA, INDC(NDS)-0833, 2021)."], "caution": "Some of these results are doubtful; see the notes after them.", "structure": {"cell": {"a": 10.898, "b": 5.352, "c": 8.379, "beta": 107.48}, "sites": [["La", "8f", 0.1517, 0.108, 0.1317], ["Mg", "4e", 0, 0.5747, 0.25], ["Ru", "8f", 0.1408, 0.3236, 0.5321]], "relaxed_in": "r²SCAN", "starting_structure": "a calculated one from the Alexandria database"}, "values": {"sites": {"La": {"Vzz_1e21_V_per_m2": 19.0, "asymmetry": 0.17, "Vzz_axis": "at 17° to its shortest bond (to Ru)", "isotope": "139La", "quadrupole_coupling_size_MHz": 94.6, "highest_NQR_line_MHz": 20.2}, "Mg": {"Vzz_1e21_V_per_m2": -2.11, "asymmetry": 0.88, "isotope": "25Mg", "quadrupole_coupling_size_MHz": 10.1, "highest_NQR_line_MHz": 2.73}, "Ru": {"Vzz_1e21_V_per_m2": -12.3, "asymmetry": 0.8, "isotope": "101Ru", "quadrupole_coupling_size_MHz": 136, "highest_NQR_line_MHz": 37.3}}}, "ground_state": {"method": "r²SCAN", "program": "dft", "energy_above_hull_meV_per_atom": 27, "magnetic_order": "none"}, "notes_on_the_results": {"notes": ["At Mg and Ru, a coarser mesh of k-points may change the gradient by up to a quarter, or by 0.04 × 10²¹ V/m² where it is small.", "Where the asymmetry is near 1, Vzz's sign and axis say little."]}, "run_times": {"this_property": ["r²SCAN single point with electric field gradients, 2 runs (10 atoms): 17 s (810 k-points) and 47 s (1,920 k-points) on 16 vCPUs (AMD EPYC)."]}}